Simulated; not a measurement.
{"formula": "DyCl3", "space_group": "Cmcm", "property": "surface energy and band edges", "of": {"face": "(0 1 0)", "termination": "Cl, with 2 Cl at 0.74 Å beneath it as cut"}, "method": {"name": "r²SCAN+rVV10 on a slab, with HSE06 for the band edges that are marked so", "program": "our DFT code", "known_error": "In our tests on ten faces, ionisation energies were on average 0.4 eV off in HSE06 and 0.8 in r²SCAN, and up to 1.1 and 1.7 too low (MgO), and seven faces' affinities 0.3 and 0.4 eV off on average, and up to 0.9 and 1.2; the surface energy is untested."}, "notes": ["Layers, chains or molecules can stay where the learned potential left them, with forces under the limit, so the outer atoms' moves are unsure.", "The cut breaks no bond between nearest neighbours.", "The band edges leave out the 4f levels of Dy, which may really lie in the gap and set the ionisation energy or the affinity.", "The slab is bare and stoichiometric. A learned potential (PET-OMat) chose its cut and starting positions, from which r²SCAN+rVV10 relaxed it, with its middle held. A reconstruction may have been missed.", "The remaining notes are on the crystal's structure and ground state.", "Dy is calculated as trivalent, with its 4f electrons held in the core, so their moment and levels are left out. Its PAW file is pslibrary's, regenerated with an added f projector that was set by agreement with VASP.", "The gap in r²SCAN+rVV10 is usually too narrow, but the 4f levels that are left out, above all Pr's and Tb's, can really lie inside a wide gap, and make the real one narrower still."], "values": {"surface_energy_J_per_m2": 0.14, "cleavage_energy_meV_per_A2": 17.2, "ionisation_energy_eV": 7.85, "electron_affinity_eV": 3.89, "ionisation_energy_hse06_eV": 8.4, "electron_affinity_hse06_eV": 3.6, "gap_at_face_eV": 3.97, "tensile_surface_stress_averaged_over_directions_N_per_m": 0.1, "outer_atoms_move_out_from_slab_middle_A": {"Cl": 0.02}}, "structure": {"cell": {"a": 3.781, "b": 11.759, "c": 8.444}, "sites": [["Dy", "4c", 0, 0.2427, 0.25], ["Cl", "4c", 0, 0.5848, 0.25], ["Cl", "8f", 0, 0.1477, 0.5664]], "relaxed_in": "r²SCAN+rVV10", "starting_structure": "a measured one from the Crystallography Open Database", "slab": {"atoms": 32, "thickness_A": 23.5, "surface_cell": {"a": 3.78, "b": 8.44, "gamma": 90.0}}}, "ground_state": {"method": "r²SCAN+rVV10", "program": "our DFT code", "energy_above_hull_meV_per_atom": 0, "magnetic_order_without_4f_moments": "none"}, "run_times": {"this_property": ["The learned potential PET-OMat, first guess at the structure, which DFT may not use (8 atoms): 9 s on 4 vCPUs (Intel Xeon).", "The learned potential PET-OMat, screening and relaxations of candidate slabs, 3 runs (at most 128 atoms): from 31 s (1 face) to 2.2 min (13 faces) on 16 vCPUs, summing to 3.7 min.", "Our DFT code, r²SCAN+rVV10 relaxation in a fixed cell, 6 runs (cell with vacuum): from 10 s (24 atoms, 15 k-points, 4 steps) to 36 s (32 atoms, 10 k-points, 2 steps) on 16 vCPUs, summing to 1.8 min.", "Our DFT code, r²SCAN+rVV10 single point, 7 runs: from 6 s (8 atoms, 108 k-points) to 36 s (24 atoms, 8 k-points, cell with vacuum) on 4 vCPUs (Intel Xeon), summing to 2.2 min.", "Our DFT code, r²SCAN+rVV10 single point, 5 runs (cell with vacuum): from 5 s (16 atoms, 36 k-points) to 15 s (40 atoms, 12 k-points) on 16 vCPUs (AMD EPYC), summing to 43 s.", "Our DFT code, r²SCAN+rVV10 single point with band energies, 3 runs (cell with vacuum): from 16 s (24 atoms, 36 k-points, bands at 32 k-points) to 32 s (40 atoms, 12 k-points, bands at 24 k-points) on 16 vCPUs (AMD EPYC), summing to 66 s.", "Our DFT code, r²SCAN+rVV10 single point with band energies, 2 runs (8 atoms, bands at 1 k-point): 7 s (45 k-points) and 8 s (48 k-points) on 4 vCPUs (Intel Xeon).", "Our DFT code, HSE06 single point with band energies (8 atoms, 45 k-points, bands at 1 k-point): 27 s on 16 vCPUs (AMD EPYC).", "Our DFT code, HSE06 single point, 3 runs (8 k-points, cell with vacuum): from 85 s (16 atoms) to 8.9 min (24 atoms) on 16 vCPUs (AMD EPYC), summing to 14 min.", "Together these used 5.9 vCPU-hours.", "These runs were for 3 cuts of its faces together."]}}